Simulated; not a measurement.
{"formula": "Y2Ru2In", "space_group": "Immm", "property": "surface energy and work function", "of": {"face": "(1 0 1)", "termination": "half a plane of In, with Y at 0.82 Å beneath it as cut"}, "method": {"name": "r²SCAN on a slab", "program": "dft", "known_error": "In our r²SCAN tests, work functions were 0.2 eV too low on average and up to 0.7 (37 faces of 16 crystals), and five elements' mean surface energies within 21% of measurement; compounds' are untested."}, "notes": ["The surface stress is rough: in our test on one face of a metal, it went from 0.8 to 1.9 N/m with the mesh and the thickness.", "The cut leaves half of one plane on each side, and a face that ends in a whole plane can have very different values.", "The cut breaks 14.6 Y–In (3.29 to 3.38 Å), 14.6 Y–Ru (3.07 Å), 11.0 Y–Y (3.48 to 3.71 Å) and 7.3 Ru–In (2.78 Å) bonds per nm², for the two new faces together.", "The slab is bare and stoichiometric. A learned potential (PET-OMat) chose its cut and starting positions, from which r²SCAN relaxed it. A reconstruction may have been missed, and no other thickness was tried."], "structure": {"cell": {"a": 4.43, "b": 5.788, "c": 8.357}, "sites": [["Y", "4i", 0, 0, 0.2919], ["Ru", "4g", 0, 0.2909, 0], ["In", "2b", 0, 0.5, 0.5]], "relaxed_in": "r²SCAN", "starting_structure": "a calculated one from the Open Quantum Materials Database", "slab": {"atoms": 40, "thickness_A": 15.7, "surface_cell": {"a": 5.54, "b": 9.89, "gamma": 92.9}}}, "values": {"surface_energy_J_per_m2": 1.52, "work_function_eV": 3.39, "tensile_surface_stress_averaged_over_directions_N_per_m": 2.2, "outer_atoms_move_out_from_slab_middle_A": {"In": -0.14}}, "ground_state": {"method": "r²SCAN", "program": "dft", "energy_above_hull_meV_per_atom": 25, "magnetic_order": "none"}, "notes_on_the_results": {"notes": ["Another cut of this face gives 1.55 J/m², as the mean of its two sides."]}, "run_times": {"this_property": ["The learned potential PET-OMat, first guess at the structure, which DFT may not use (5 atoms): 9 s on 4 vCPUs (AMD EPYC).", "The learned potential PET-OMat, screening and relaxations of candidate slabs, 3 runs (at most 112 atoms): from 23 s (1 face) to 2.3 min (12 faces) on 16 vCPUs, summing to 3.3 min.", "r²SCAN relaxation in a fixed cell, 5 runs (cell with vacuum, 5 steps): from 28 s (20 atoms, 63 k-points) to 3.1 min (40 atoms, 28 k-points) on 16 vCPUs (Intel Xeon), summing to 6.3 min.", "r²SCAN single point, 8 runs: from 27 s (5 atoms, 2,366 k-points) to 1.9 min (40 atoms, 60 k-points, cell with vacuum) on 16 vCPUs (Intel Xeon), summing to 8.5 min.", "r²SCAN single point, 2 runs (5 atoms): 86 s (1,700 k-points) and 3.1 min (2,080 k-points) on 4 vCPUs (Intel Xeon).", "Together these used 5.1 vCPU-hours.", "These runs were for 5 cuts of its faces together."]}}